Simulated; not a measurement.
{"formula": "K2Ca(SO4)2·H2O", "space_group": "P2_1/m", "property": "refractive index and optical absorption", "method": {"name": "r²SCAN by independent particles, moved to HSE06's gap, without excitons, local fields, phonons or spin–orbit coupling", "program": "dft", "known_error": "In our tests on 54 crystals with direct gaps over 1.2 eV, it missed the refractive index measured below the gap by 3% on average, while Abbe numbers were about a quarter too high, and absorption near the edge was often only half the measured."}, "notes": ["The onsets share the error of HSE06's gap. In our tests on 19 crystals other than halides to which it gave over 6 eV, HSE06 missed the measured gap, mostly an edge of absorption, by 0.65 eV on average, and was usually too narrow.", "The remaining notes are on the crystal's structure and ground state.", "The gap in r²SCAN is typically 20 to 30% too narrow, by our tests."], "structure": {"cell": {"a": 6.23, "b": 7.119, "c": 9.741, "beta": 103.94}, "sites": [["K", "4f", 0.1954, 0.0078, 0.3359], ["Ca", "2e", 0.3333, 0.25, 0.9673], ["H", "4f", 0.4038, 0.6397, 0.7518], ["S", "2e", 0.2665, 0.25, 0.6381], ["S", "2e", 0.8393, 0.25, 0.9886], ["O", "2e", 0.0182, 0.25, 0.1183], ["O", "2e", 0.0525, 0.25, 0.5314], ["O", "2e", 0.4499, 0.25, 0.5657], ["O", "2e", 0.5009, 0.25, 0.2231], ["O", "2e", 0.9427, 0.25, 0.8664], ["O", "4f", 0.2804, 0.0828, 0.7317], ["O", "4f", 0.3063, 0.5832, 0.0199]], "relaxed_in": "r²SCAN", "starting_structure": "a measured one from the Crystallography Open Database"}, "values": {"refractive_index_at_long_wavelengths": 1.55, "electronic_permittivity": 2.41, "refractive_index_at_589_nm": 1.56, "refractive_index_at_589_nm_by_polarisation": {"at 5° from c": 1.56, "along b": 1.56, "nearly perpendicular to the bc plane": 1.57}, "birefringence_at_long_wavelengths": 0.011, "birefringence_at_589_nm": 0.011, "abbe_number": 84, "onset_of_direct_absorption_at_1_per_μm_eV": 8.67, "onset_above_band_gap_eV": 1.22, "onset_of_direct_absorption_at_10_per_μm_eV": 9.24, "direct_absorption_at_589_nm_per_μm": 0, "efficiency_of_an_ideal_solar_cell_0.5_μm_thick_by_direct_absorption_percent": 0.0}, "measured": ["Measured: size of the birefringence 0.017 (syngenite)."], "ground_state": {"method": "r²SCAN", "program": "dft", "energy_above_hull_meV_per_atom": 0, "magnetic_order": "none"}, "notes_on_the_results": {"notes": ["Every transition is moved up by 1.13 eV, which makes the least direct gap 7.45 eV, as in HSE06. That is also its band gap.", "The transition across r²SCAN's least direct gap, at Γ, is forbidden or nearly so: its Kane energy 2|p|²/m is under 0.01 eV. The first transition at that point whose mean Kane energy is 1 eV or more lies 1.34 eV higher.", "Direct absorption that is under 1 per μm, but can still matter in a thick piece, begins at the least direct gap of 7.45 eV.", "Some polarisation reaches 1 per μm at 8.57 eV, and at 8.78 eV all of them do, a spread of 0.22 eV. The first polarisation lies along b and the last at 37° from a, 90° apart.", "Up to 14 eV, the mean ε₂, smoothed, has peaks of 2.3 at 9.9 eV and 3.1 at 12.0 eV."]}, "run_times": {"this_property": ["HSE06 single point with band energies (32 atoms, 12 k-points, bands at 6 k-points): 25 s on 16 vCPUs (AMD EPYC).", "r²SCAN single point with independent-particle optics, 2 runs (32 atoms, 40 k-points): 13 s (1 k-point for the optics, 74 empty bands) and 3.8 min (108 empty bands) on 16 vCPUs (AMD EPYC).", "Together these used 71 vCPU-minutes."]}}